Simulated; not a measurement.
{"formula": "Ba2NdNbO6", "space_group": "Fm-3m", "property": "band gap under pressure", "method": {"name": "r²SCAN, from cells of slightly less and more volume with the shape and atoms relaxed, at 0 K", "program": "our DFT code", "known_error": "In our tests of r²SCAN on nine mostly stiff crystals without moments, the gap's dE/d ln V was on average 1.0 eV from the measured one and its dE/dP 7 meV per GPa, though a soft crystal's error per GPa can be many times that; none of those tests used our PAW files with 4f in the core."}, "notes": ["With 4f held in the core, the band edges are those of the other electrons, and the real crystal may have a 4f level between them.", "The remaining notes are on the crystal's structure and ground state.", "A real form can lie above another if it is made at high pressure or temperature. DFT can also misrank two forms, as r²SCAN puts rutile above anatase, and hcp Co above bcc.", "Nd is calculated as trivalent, with its 4f electrons held in the core, so their moment and levels are left out. Its PAW file is pslibrary's, regenerated with an added f projector that was set by agreement with VASP.", "The gap in r²SCAN is usually too narrow, but the 4f levels that are left out, above all Pr's and Tb's, can really lie inside a wide gap, and make the real one narrower still."], "caution": "The crystal's structure or ground state is in some doubt; see the notes after the results.", "values": {"gap_slope_with_pressure_meV_per_GPa": 19.4, "gap_slope_with_log_volume_eV": -2.74, "least_direct_gap_slope_with_log_volume_eV": -2.55, "hydrostatic_bulk_modulus_GPa": 141}, "structure": {"cell": {"a": 8.631}, "sites": [["Ba", "8c", 0.25, 0.25, 0.25], ["Nd", "4a", 0, 0, 0], ["Nb", "4b", 0.5, 0.5, 0.5], ["O", "24e", 0.2691, 0, 0]], "relaxed_in": "r²SCAN", "starting_structure": "a calculated one from the Materials Project"}, "ground_state": {"method": "r²SCAN", "program": "our DFT code", "energy_above_hull_meV_per_atom": 17, "band_gap_eV": 3.5, "magnetic_order_without_4f_moments": "none"}, "notes_on_the_results": {"notes": ["With 2% less and more volume (steps of 0.02 in ln V), and the shape and atoms relaxed, the pressure changes by +2.95 and −2.69 GPa, which is a bulk modulus of 141 GPa.", "The r²SCAN gap changes by +54 meV when squeezed and by −55 meV when stretched, so dE/d ln V is −2.74 eV and dE/dP is 19.4 meV per GPa.", "The least direct gap changes by +51 meV when squeezed and by −51 meV when stretched, so its dE/d ln V is −2.55 eV and its dE/dP is 18.1 meV per GPa.", "The remaining notes are on the crystal's structure and ground state.", "The crystal lies 17 meV per atom above another structure of this formula, a measured one (COD 1528499) in space group C2/m."]}, "run_times": {"this_property": ["Our DFT code, r²SCAN relaxation in a fixed cell, 3 runs (10 atoms, 6×6×6 k-mesh): from 13 s (1 step) to 17 s (3 steps) on 4 vCPUs (Intel Xeon), summing to 46 s.", "Our DFT code, r²SCAN single point with band energies, 3 runs (10 atoms, 4×4×4 k-mesh): from 13 s (bands at 23 k-points) to 14 s (bands at 22 k-points) on 4 vCPUs (Intel Xeon), summing to 40 s.", "Together these used 5.7 vCPU-minutes."]}}